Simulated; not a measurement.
{"formula": "C8H24O12Si8", "space_group": "R-3", "property": "electric field gradients and quadrupole couplings", "method": {"name": "r²SCAN+rVV10", "program": "dft", "known_error": "In our tests on 74 crystals, 83 quadrupole couplings of various elements lay typically 10% from the measured ones, and within 25% four times in five, though small ones can be far off."}, "notes": ["The gradients are for atoms at rest. Vzz is the tensor's principal value of largest size. A coupling is the size of eQVzz/h, for the isotope's tabulated quadrupole moment Q (Stone, IAEA, INDC(NDS)-0833, 2021). A site's number counts its element's sites in the structure's order.", "Our tests had no ²H. Where water or a CH₃, NH₃ or NH₄ group turns, a measured coupling is an average, and can be far smaller.", "The remaining notes are on the crystal's structure and ground state.", "In a crystal of molecules, the gap in r²SCAN+rVV10 was typically 35 to 45% narrower than by G₀W₀ in our tests."], "structure": {"cell": {"a": 12.199, "c": 12.738}, "sites": [["H", "18f", 0.0129, 0.2775, 0.1717], ["H", "18f", 0.018, 0.9267, 0.6129], ["H", "18f", 0.0266, 0.249, 0.5007], ["H", "18f", 0.0357, 0.611, 0.0495], ["Si", "6c", 0, 0, 0.2127], ["Si", "18f", 0.0156, 0.7987, 0.0708], ["C", "6c", 0, 0, 0.3567], ["C", "18f", -0.0041, 0.3017, 0.5502], ["O", "18f", 0.0173, 0.884, 0.1696], ["O", "18f", 0.0836, 0.5326, 0.6601]], "relaxed_in": "r²SCAN+rVV10", "starting_structure": "a measured one from the Crystallography Open Database"}, "values": {"sites": {"H1": {"Vzz_1e21_V_per_m2": 2.87, "asymmetry": 0.02, "isotope": "2H", "quadrupole_coupling_size_MHz": 0.198, "highest_NQR_line_MHz": 0.15}, "H2": {"Vzz_1e21_V_per_m2": 2.88, "asymmetry": 0.03, "isotope": "2H", "quadrupole_coupling_size_MHz": 0.199, "highest_NQR_line_MHz": 0.15}, "H3": {"Vzz_1e21_V_per_m2": 2.89, "asymmetry": 0.03, "isotope": "2H", "quadrupole_coupling_size_MHz": 0.199, "highest_NQR_line_MHz": 0.151}, "H4": {"Vzz_1e21_V_per_m2": 2.85, "asymmetry": 0.02, "isotope": "2H", "quadrupole_coupling_size_MHz": 0.197, "highest_NQR_line_MHz": 0.149}, "Si1": {"Vzz_1e21_V_per_m2": -4.37, "asymmetry": 0.0}, "Si2": {"Vzz_1e21_V_per_m2": -4.51, "asymmetry": 0.03}, "C1": {"Vzz_1e21_V_per_m2": -1.15, "asymmetry": 0.0}, "C2": {"Vzz_1e21_V_per_m2": -1.11, "asymmetry": 0.26}, "O1": {"Vzz_1e21_V_per_m2": 8.61, "asymmetry": 0.21, "Vzz_axis": "at 15° to its shortest bond (to Si)", "isotope": "17O", "quadrupole_coupling_size_MHz": 5.33, "highest_NQR_line_MHz": 1.58}, "O2": {"Vzz_1e21_V_per_m2": 8.5, "asymmetry": 0.2, "Vzz_axis": "at 15° to its shortest bond (to Si)", "isotope": "17O", "quadrupole_coupling_size_MHz": 5.26, "highest_NQR_line_MHz": 1.57}}}, "ground_state": {"method": "r²SCAN+rVV10", "program": "dft", "energy_above_hull_meV_per_atom": 20, "magnetic_order": "none"}, "notes_on_the_results": {"notes": ["By Löwdin's projections, O1's p orbital along the axis of Vzz holds 1.59 electrons, and the two across it 1.81 each on average; O2's p orbital along the axis of Vzz holds 1.59 electrons, and the two across it 1.81 each on average. These counts move charge from anions to cations, so they compare only between sites with like neighbours, and to about 0.03 electron. In our tests such counts followed large changes of a gradient, but not always those of about 10%."]}, "run_times": {"this_property": ["r²SCAN+rVV10 single point with electric field gradients (52 atoms, 81 k-points): 12 s on 16 vCPUs (AMD EPYC).", "r²SCAN+rVV10 single point (52 atoms, 81 k-points): 16 s on 16 vCPUs (AMD EPYC).", "Together these used 7.5 vCPU-minutes."]}}